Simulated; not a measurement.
{"formula": "Pd2CuZn3", "space_group": "P-3m1", "property": "electric field gradients and quadrupole couplings", "method": {"name": "r²SCAN", "program": "our DFT code", "known_error": "In our tests on 74 crystals, 83 quadrupole couplings of various elements lay typically 10% from the measured ones, and within 25% four times in five, though small ones can be far off."}, "notes": ["The gradients are for atoms at rest. Vzz is the tensor's principal value of largest size. A coupling is the size of eQVzz/h, for the isotope's tabulated quadrupole moment Q (Stone, IAEA, INDC(NDS)-0833, 2021). A site's number counts its element's sites in the structure's order."], "caution": "Some of these results are doubtful; see the notes after them.", "values": {"sites": {"Pd1": {"Vzz_1e21_V_per_m2": -1.23, "asymmetry": 0.0, "isotope": "105Pd", "quadrupole_coupling_size_MHz": 19.6, "highest_NQR_line_MHz": 5.88}, "Pd2": {"Vzz_1e21_V_per_m2": 0.95, "asymmetry": 0.0, "isotope": "105Pd", "quadrupole_coupling_size_MHz": 15.2, "highest_NQR_line_MHz": 4.56}, "Pd3": {"Vzz_1e21_V_per_m2": null}, "Cu": {"Vzz_1e21_V_per_m2": 0.24, "asymmetry": 0.0, "Vzz_axis": "along c (towards a neighbouring Zn)", "isotope": "63Cu", "quadrupole_coupling_size_MHz": 1.28, "highest_NQR_line_MHz": 0.642}, "Zn1": {"Vzz_1e21_V_per_m2": -0.73, "asymmetry": 0.0, "isotope": "67Zn", "quadrupole_coupling_size_MHz": 2.14, "highest_NQR_line_MHz": 0.642}, "Zn2": {"Vzz_1e21_V_per_m2": -0.44, "asymmetry": 0.0, "isotope": "67Zn", "quadrupole_coupling_size_MHz": 1.31, "highest_NQR_line_MHz": 0.392}, "Zn3": {"Vzz_1e21_V_per_m2": 1.3, "asymmetry": 0.0, "isotope": "67Zn", "quadrupole_coupling_size_MHz": 3.83, "highest_NQR_line_MHz": 1.15}}}, "structure": {"cell": {"a": 4.243, "c": 10.405}, "sites": [["Pd", "1a", 0, 0, 0], ["Pd", "1b", 0, 0, 0.5], ["Pd", "2d", "1/3", "2/3", 0.17], ["Cu", "2d", "1/3", "2/3", 0.6669], ["Zn", "2c", 0, 0, 0.2533], ["Zn", "2d", "1/3", "2/3", 0.4184], ["Zn", "2d", "1/3", "2/3", 0.9141]], "relaxed_in": "r²SCAN", "starting_structure": "a calculated one from the Alexandria database"}, "ground_state": {"method": "r²SCAN", "program": "our DFT code", "energy_above_hull_meV_per_atom": 23, "magnetic_order": "none"}, "notes_on_the_results": {"notes": ["In 10²¹ V/m², Vzz comes out as −0.32 (asymmetry 0.00) at Pd3. That isn't given as a value, since it changes much with the k-points.", "At Cu, a coarser mesh of k-points changes the gradient by 17%.", "By Löwdin's projections, Cu's d orbitals hold 9.83 electrons, and dxy + dx²−y² − (dxz + dyz)/2 − dz² is 0.00, with z along the axis of Vzz. These counts move charge from anions to cations, so they compare only between sites with like neighbours, and to about 0.03 electron. A positive imbalance makes Vzz more positive, but uneven p orbitals, which aren't counted, often outweigh it.", "The gradient at Pd1 and Pd2 is what is left of large parts that cancel. In our repeats of gradients over 0.3 × 10²¹ V/m² that passed our other checks, our DFT code's and VASP's sizes differed by over a quarter at 3 of 36 sites of Pd and 12 of 55 of Pt.", "At Pd1, Pd2, Zn1, Zn2 and Zn3, a coarser mesh of k-points may change the gradient by up to a quarter, or by 0.04 × 10²¹ V/m² where it is small.", "The remaining notes are on the crystal's structure and ground state.", "Another structure of this formula, one from Alexandria in space group P4/mmm, lies 8 meV per atom below the crystal."]}, "run_times": {"this_property": ["Our DFT code, r²SCAN single point with electric field gradients (12 atoms, 1,125 k-points): 19 s on 16 vCPUs (Intel Xeon).", "Our DFT code, r²SCAN single point with electric field gradients (12 atoms, 576 k-points): 17 s on 4 vCPUs (AMD EPYC).", "Our DFT code, r²SCAN single point (12 atoms, 576 k-points): 22 s on 4 vCPUs (AMD EPYC).", "Together these used 7.7 vCPU-minutes."]}}